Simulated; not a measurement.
{"fragment": "Ir(acac)3", "formula": "IrC15H21O6", "covered_by": "acac*, 3 in the cell, or 1.9 a nm²", "abbreviations": {"acac": "acetylacetonate, C5H7O2"}, "face": "Ir(111)", "about": "Part of a network of reactions for the thermal atomic layer deposition of Ir on itself. The slab was cut from the crystal at rev-vdW-DF2's lattice (a = 3.859 Å), and is 11.1 Å thick, with its lowest 67% of atoms held. In rev-vdW-DF2's tests of this slab with Cl, CO and an adatom, a finer k-mesh than the energies' moved an energy of adsorption by up to 0.02 eV (1.0%), a wider cell (where the site was the same) by 0.05 eV (2.3%), and more held layers by 0.06 eV (2.9%), where the percentages are of those energies' mean size.", "method": "Plane-wave PAW DFT in our DFT code. rev-vdW-DF2 made the structures and vibrations, from starts that learned potentials proposed, and r²SCAN+rVV10, optB88-vdW and RPBE are single points on those structures. optB88-vdW is close kin to rev-vdW-DF2, so their agreement shows little. RPBE has no dispersion, so it binds large fragments too weakly, to the slab and to each other. A star marks what is adsorbed. Energies are electronic, with no zero-point energy unless they say so. PET-MAD ran with D3 dispersion. The slab is Ir150, with its lowest 100 atoms held, in a cell of 1.61 nm² by 35 Å, with a dipole correction. Its k-mesh is 2×2 shifted for structures and 3×3 shifted for energies, which are extrapolated from a Gaussian smearing of 0.2 eV. Each energy had a search for lower electronic states. rev-vdW-DF2's also tested for a magnet, and the other methods have spin only where it found one. In a bond or a structure the slab's atoms are marked (s) and the layer's (l), and z is from the slab's highest atom under the layer alone. Atoms count as bonded within 1.22 times the sum of their covalent radii plus 0.1 Å, and hollows of different stacking aren't told apart. Wavenumbers are with the slab held still, so by the reduced mass the stretch of a bond to one of its atoms is too low, by up to about half where that atom is much the lighter. The layer is held still too, so the stretch of a heavy atom's bond to one of its light atoms can be several times too low. The layer's copies are spectators, and whatever the equation names is added to them. Every structure has that same count, which stay whole on the slab but are arranged anew, and its energy is taken against the layer alone, as its own search arranged it, which needn't be the lowest way. What is added can squeeze the spectators into the rest of a small cell, which can cost more than on a wide face at this coverage. Only a metal atom that is added, bare or in a complex, may bond to spectators, and not if one of its ligands is their like. Any other bond to one counts as another species, and so as another step. Whether such a layer would form, or last at a process's temperature, isn't tested here.", "the_layer_alone_in_rev-vdW-DF2": {"copies_by_their_bonds": {"C to 1 Ir (×2); O to 1 Ir (×2)": 3}}, "known_errors": ["Against 9 binding energies of H, O and small molecules on Ru, Rh and Ir, derived from measurements, the mean absolute error was 0.33 eV (29% of the mean size) in rev-vdW-DF2, 0.49 (43%) in r²SCAN+rVV10, 0.33 (29%) in optB88-vdW and 0.29 (25%) in RPBE. In rev-vdW-DF2, all of them were too strong. RPBE's error is mostly that of NH₃ and two alkanes, which it binds too weakly or not at all. In rev-vdW-DF2, 7 differences between them of over 0.2 eV (0.61 on average) were 25% off, and 100% had the right sign. So rev-vdW-DF2 missed our pass mark (0.2 eV and 25%, with differences under 50% off and 85% right in sign). Trends between faces are barely tested. No measured case had a halogen, a precursor or a large ligand, or was on Mo or a compound.", "In all 26 whole reactions that were checked against tabulated enthalpies (of metal halides, carbonyls and RuO₄), all four methods put the way from the gaseous precursor to the film too far uphill, by a mean 1.6 to 1.9 eV a molecule (47% to 57% of the mean size). Their spread doesn't show this error, and how it's shared among the steps is unknown.", "That check is of clean faces. Among spectators only two values were checked, water's binding among O on Ru and CO's barrier to burning among O on Rh (with 0.44 of a layer, against the measured 0.5), and the mean absolute error was 0.18 eV (20% of the mean size) in rev-vdW-DF2, 0.33 (37%) in r²SCAN+rVV10, 0.18 (21%) in optB88-vdW and 0.27 (30%) in RPBE. These are too few for a pass.", "A lower arrangement may exist. A fragment that is no step's reactant has seldom had such a start.", "Of 161 random states and tops on covered faces, a search twice as long from another seed found one lower by over 0.1 eV for 29 (18%), by 1.12 eV at most, and only a higher one for 25. It found one for 1 of the 2 that had none.", "In 14 random cases with no spin in the narrower cells, VASP's r²SCAN+rVV10 gave the saddles' heights over their two ends within 0.008 eV of this program's on average (1.0% of their mean size), and 0.04 eV at worst."], "search": "The learned potential PET-MAD relaxed 56 starts, and then 32 changes to the lowest. The starts brought the free molecule down onto the layer or into a hole in it, or took its poses from the clean face, so a lower form may lie behind a barrier. One more had DFT's state on the clean face, held while the spectators settled. Another learned potential relaxed the lowest again. DFT relaxed 6 of the proposed structures.", "reaction": "Ir(acac)3(g) → Ir(acac)3*", "its_energy_eV": {"covered": {"rev-vdW-DF2": -1.05, "r²SCAN+rVV10": -1.33, "optB88-vdW": -1.44, "RPBE": 0.84, "range": "2.28 eV, 196% of their mean size (0.39 eV without RPBE)", "signs": "differ, but only by RPBE's"}, "clean": {"rev-vdW-DF2": -2.22, "r²SCAN+rVV10": -3.06, "optB88-vdW": -2.22, "RPBE": 1.53}}, "rise_from_the_clean_face_eV": {"rev-vdW-DF2": 1.17, "r²SCAN+rVV10": 1.72, "optB88-vdW": 0.78, "RPBE": -0.69, "range": "2.41 eV, 221% of their mean size (0.94 eV without RPBE)", "signs": "differ, but only by RPBE's"}, "in_rev-vdW-DF2": {"bonded": "no bond to the slab", "bonded_on_the_clean_face": "C to 1 Ir (×4); O to 1 Ir (×2)", "bonds_to_the_slab_Å": "none, and the nearest contact is 2.59 Å", "own_bonds_Å": {"C2–C6": 1.5, "Ir1–O7": 2.01, "C6–O7": 1.29, "C6–C8": 1.4, "C8–C10": 1.4, "C10–C11": 1.5, "Ir1–O15": 2.01, "C10–O15": 1.29, "C16–C20": 1.51, "Ir1–O21": 2.01, "C20–O21": 1.28, "C20–C22": 1.41, "C22–C24": 1.41, "C24–C25": 1.51, "Ir1–O29": 2.01, "C24–O29": 1.28, "C30–C34": 1.5, "Ir1–O35": 2.0, "C34–O35": 1.28, "C34–C36": 1.41, "C36–C38": 1.4, "C38–C39": 1.51, "Ir1–O43": 2.02, "C38–O43": 1.29}, "bader_charge_e": -0.02, "bader_charges_e": {"Ir1": 1.6, "C2": -0.01, "C6": 0.72, "O7": -1.05, "C8": -0.07, "C10": 0.72, "C11": 0.01, "O15": -1.06, "C16": 0.02, "C20": 0.74, "O21": -1.06, "C22": -0.06, "C24": 0.74, "C25": 0.03, "O29": -1.06, "C30": 0.01, "C34": 0.73, "O35": -1.05, "C36": -0.06, "C38": 0.73, "C39": 0.02, "O43": -1.06}, "work_function_eV": {"the_layer_alone": 4.07, "with_it": 4.07}, "wavenumbers_cm-1": "16 23 27 35 41 45 50 60 71 80 80 82 98 99 104 155 165 178 180 186 194 200 202 208 220 223 228 256 263 268 276 283 288 315 318 330 431 434 436 464 469 475 529 536 538 637 638 646 647 651 661 688 697 707 769 770 798 921 922 923 942 946 948 991 994 999 1004 1011 1014 1015 1016 1017 1018 1019 1027 1189 1194 1205 1259 1261 1264 1316 1330 1333 1348 1349 1350 1374 1388 1395 1405 1408 1416 1417 1421 1421 1422 1425 1427 1445 1454 1460 1508 1511 1517 1520 1526 1529 2819 2882 2892 2947 2950 2951 2973 2977 2977 3001 3006 3007 3035 3035 3043 3044 3045 3049 3090 3101 3105", "to_the_nearest_spectators_Å": ["H13–H(l) 2.22", "H5–H(l) 2.23", "H9–O(l) 2.31"], "structure_Å": "Ir1 0.00 0.00 5.93; C2 3.18 -1.47 3.49; H3 3.24 -0.82 2.59; H4 3.96 -1.16 4.19; H5 3.34 -2.50 3.14; C6 1.83 -1.33 4.12; O7 1.74 -0.39 5.00; C8 0.80 -2.19 3.70; H9 1.08 -2.95 2.98; C10 -0.54 -2.19 4.12; C11 -1.49 -3.19 3.52; H12 -0.97 -4.12 3.24; H13 -2.30 -3.40 4.24; H14 -1.94 -2.78 2.60; O15 -1.08 -1.39 4.96; C16 -3.47 0.45 8.39; H17 -3.37 1.52 8.65; H18 -4.21 0.38 7.58; H19 -3.82 -0.10 9.27; C20 -2.14 -0.06 7.89; O21 -1.72 0.53 6.83; C22 -1.48 -1.10 8.58; H23 -1.99 -1.48 9.46; C24 -0.25 -1.69 8.28; C25 0.30 -2.78 9.16; H26 -0.40 -3.05 9.97; H27 0.52 -3.67 8.56; H28 1.25 -2.45 9.61; O29 0.52 -1.39 7.29; C30 -0.50 3.28 3.27; H31 -1.50 2.98 2.91; H32 0.20 3.00 2.44; H33 -0.43 4.36 3.39; C34 -0.13 2.51 4.50; O35 -0.48 1.27 4.46; C36 0.58 3.15 5.53; H37 0.75 4.22 5.40; C38 1.09 2.58 6.71; C39 1.84 3.43 7.69; H40 1.36 3.37 8.68; H41 1.89 4.48 7.38; H42 2.87 3.05 7.81; O43 1.01 1.34 7.05; H(l) -2.82 -5.55 4.32; H(l) 5.14 -3.43 4.07; O(l) 2.34 -4.56 1.89"}, "notes": ["Ir(acac)3* is bound differently on the clean face (C to 1 Ir (×4); O to 1 Ir (×2)), so the two faces' values are of unlike states."], "doubts": ["Some of these results are doubtful; see the notes after them."], "notes_on_the_results": {"doubts": ["In rev-vdW-DF2 1 of 6 starts of Ir(acac)3* didn't stay as they were. The lowest of those bonded to a spectator, or changed or pushed off one, 1.02 eV above the given state."]}, "run_times": ["a search for a fragment's layers with the learned potential PET-MAD (276 atoms): 7,503 s on 16 vCPUs (AMD EPYC).", "anneals by molecular dynamics, and relaxations with a learned potential, and not DFT (192 atoms): 112 s on one shared H100.", "relaxations with a learned potential, and not DFT, 2 runs (192 to 235 atoms): 3 to 5 s each on one shared H100.", "rev-vdW-DF2 relaxation of a slab in our DFT code, 4 runs (192 atoms): 478 to 902 s each on 16 vCPUs (AMD EPYC).", "a run of our DFT code that needed more memory, 2 runs (192 atoms): 279 to 1,370 s each on 16 vCPUs (AMD EPYC, Intel Xeon).", "rev-vdW-DF2 single point on a slab in our DFT code, with a search for lower electronic states, 2 runs (192 to 235 atoms): 841 to 3,855 s each on 32 vCPUs (AMD EPYC, Intel Xeon).", "a search for a fragment's poses with the learned potential PET-MAD (193 atoms): 1,381 s on 16 vCPUs (AMD EPYC).", "a search for a fragment's poses among spectators with the learned potential PET-MAD (235 atoms): 1,832 s on 16 vCPUs (AMD EPYC).", "a search for spectators' places around a held fragment with the learned potential PET-MAD (235 atoms): 451 s on 16 vCPUs (AMD EPYC).", "rev-vdW-DF2 relaxation of a slab in our DFT code, 6 runs (235 atoms): 578 to 2,196 s each on 32 vCPUs (AMD EPYC, Intel Xeon).", "a run of our DFT code that needed more memory (192 atoms): 1,343 s on 32 vCPUs (Intel Xeon).", "rev-vdW-DF2 single point on a slab in our DFT code, with a search for lower electronic states (192 atoms): 1,932 s on 60 vCPUs (Intel Xeon).", "r²SCAN+rVV10 single point on a slab in our DFT code, with a search for lower electronic states (192 atoms): 1,395 s on 16 vCPUs (AMD EPYC).", "optB88-vdW single point on a slab in our DFT code, with a search for lower electronic states (192 atoms): 349 s on 16 vCPUs (AMD EPYC).", "RPBE single point on a slab in our DFT code, with a search for lower electronic states (192 atoms): 563 s on 16 vCPUs (Intel Xeon).", "rev-vdW-DF2 single point on a slab in our DFT code, with a search for lower electronic states (192 atoms): 266 s on 16 vCPUs (Intel Xeon).", "rev-vdW-DF2 force constants of an adsorbate by finite differences in our DFT code, 8 runs (235 atoms): 2,645 to 8,665 s each on 16 vCPUs (AMD EPYC, Intel Xeon).", "r²SCAN+rVV10 single point on a slab in our DFT code, with a search for lower electronic states (235 atoms): 684 s on 32 vCPUs (Intel Xeon).", "optB88-vdW single point on a slab in our DFT code, with a search for lower electronic states (235 atoms): 156 s on 32 vCPUs (AMD EPYC).", "RPBE single point on a slab in our DFT code, with a search for lower electronic states (235 atoms): 548 s on 32 vCPUs (Intel Xeon)."]}